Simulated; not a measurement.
{"formula": "Bi3Te2Se", "space_group": "P-3m1", "property": "band gap", "method": {"name": "HSE06, without phonons or spin–orbit coupling, but for the values that name the coupling", "program": "dft", "known_error": "In our tests HSE06 closed several narrow gaps, of up to 0.3 eV, and an optical one of 0.75 eV. A zero can also be false where the real crystal has a lower symmetry."}, "notes": ["The calculation keeps the crystal's symmetry, so it could miss a gap that needs orbitals or charges to order, or atoms to pair."], "caution": "The crystal's structure or ground state is in some doubt; see the notes after the results.", "structure": {"cell": {"a": 4.358, "c": 24.228}, "sites": [["Bi", "2c", 0, 0, 0.1334], ["Bi", "2d", "1/3", "2/3", 0.3028], ["Bi", "2d", "1/3", "2/3", 0.5347], ["Te", "2d", "1/3", "2/3", 0.062], ["Te", "2d", "1/3", "2/3", 0.7814], ["Se", "2c", 0, 0, 0.3627]], "relaxed_in": "r²SCAN+rVV10", "starting_structure": "a calculated one from the Open Quantum Materials Database"}, "values": {"band_gap_eV": 0.0, "band_gap_with_spin_orbit_eV": 0.0}, "ground_state": {"method": "r²SCAN+rVV10", "program": "dft", "energy_above_hull_meV_per_atom": 26, "band_gap_eV": 0.0, "band_gap_with_spin_orbit_eV": 0.0, "magnetic_order": "none"}, "notes_on_the_results": {"notes": ["The bands touch, cross or nearly do, so any gap is under 0.05 eV.", "The band edges aren't followed once the gap has closed, so how far the bands overlap or have crossed is unknown.", "When HSE06 is made self-consistent with spin–orbit coupling, any gap is still under 0.05 eV.", "The remaining notes are on the crystal's structure and ground state.", "Another structure of this formula, one from OQMD in space group P-3m1 too but with its atoms arranged differently, lies 25 meV per atom below the crystal.", "The ground state's bands, in r²SCAN+rVV10, touch or overlap only slightly, and that functional can close a real gap.", "Spin–orbit coupling takes the ground state's density of states at the Fermi level from 0.02 to 0.04 per eV per atom."]}, "run_times": {"this_property": ["HSE06 single point with band energies (12 atoms, 36 k-points, bands at 6 k-points): 46 s on 16 vCPUs (AMD EPYC).", "HSE06+SOC single point with band energies (12 atoms, 36 k-points, bands at 3 k-points): 3.6 min on 32 vCPUs (AMD EPYC).", "Together these used 2.1 vCPU-hours."]}}